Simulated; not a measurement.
{"formula": "BaEuCu2S2F2", "space_group": "P4mm", "property": "band gap", "method": {"name": "HSE06, without phonons or spin–orbit coupling", "program": "our DFT code", "known_error": "In our tests on three rock-salt chalcogenides of divalent europium, HSE06's gap was 1 to 1.5 eV narrower than the measured one, and we have no test on its other compounds."}, "notes": ["The least direct gap is taken within one spin.", "With divalent europium this gap depends on the code: VASP's is usually about 0.3 eV narrower than our DFT code's.", "HSE06 with spin–orbit coupling isn't set up here for magnets.", "The remaining notes are on the crystal's structure and ground state.", "r²SCAN can make the volume of a compound of divalent Eu 5% too small.", "r²SCAN puts europium's filled 4f states too high, so the real gap may be much wider than r²SCAN's.", "r²SCAN can choose the wrong magnetic order, or give one to a crystal that really has none."], "caution": "The crystal's structure or ground state is in some doubt; see the notes after the results.", "structure": {"cell": {"a": 3.995, "c": 8.841}, "sites": [["Ba", "1a", 0, 0, 0], ["Eu", "1b", 0.5, 0.5, 0.3542], ["Cu", "2c", 0.5, 0, 0.663], ["S", "1a", 0, 0, 0.5125], ["S", "1b", 0.5, 0.5, 0.8183], ["F", "2c", 0.5, 0, 0.1904]], "relaxed_in": "r²SCAN", "starting_structure": "a calculated one from the Open Quantum Materials Database"}, "values": {"band_gap_eV": 2.28, "gap_type": "indirect", "valence_top_at": "A", "conduction_bottom_at": "Γ", "least_direct_gap_eV": 2.32, "least_direct_gap_at": "Γ", "band_gap_with_spin_orbit_eV": null}, "ground_state": {"method": "r²SCAN", "program": "our DFT code", "energy_above_hull_meV_per_atom": 47, "band_gap_eV": 0.46, "magnetic_order": "ferromagnetic", "kind_of_order_is_decided_in_this_method": false}, "notes_on_the_results": {"notes": ["Both edges belong to the majority spin.", "The remaining notes are on the crystal's structure and ground state.", "The magnetic order is undecided, since the lowest states are too close to rank with confidence."]}, "run_times": {"this_property": ["Our DFT code, HSE06 single point with band energies (8 atoms, 64 k-points, bands at 1 k-point, spin-polarised): 26 s on 16 vCPUs (Intel Xeon)."]}}